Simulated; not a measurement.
{"formula": "Cs2U2O7", "space_group": "C2/m", "property": "spin–orbit splittings at the band edges", "method": {"name": "r²SCAN with spin–orbit coupling", "program": "dft", "known_error": "In our tests on 11 semiconductors with no atom heavier than tellurium, r²SCAN's split-off energies were typically 5% under the measured ones (in Carrier and Wei, arXiv:cond-mat/0403409), while its gaps are usually too narrow, and its spin splittings have had only one test against measurement (Sakano et al., arXiv:1205.3005)."}, "notes": ["The bands, and so the gap, were made self-consistent with spin–orbit coupling, with no atom moved.", "The crystal has an inversion, which with time reversal keeps every level twofold, so no band's spins are split.", "Coordinates of k are in the reciprocal axes of the conventional cell.", "The remaining notes are on the crystal's structure and ground state.", "Where empty 5f levels set the gap, that in r²SCAN can be far narrower than a hybrid functional's, and we haven't tested it against measurement.", "With spin–orbit coupling a gap in r²SCAN is usually too narrow, so it needn't be nearer the real one than the gap without."], "values": {"r²SCAN_gap_without_the_coupling_eV": 1.93, "r²SCAN_gap_with_the_coupling_eV": 1.4, "valence_top_at": "Γ", "conduction_bottom_at": "zone-boundary point k = (0, 0, 0.5)", "valence_spin_splitting_meV": 0, "valence_spin_splitting_coefficient_α_eV_Å": 0, "conduction_spin_splitting_meV": 0, "conduction_spin_splitting_coefficient_α_eV_Å": 0}, "structure": {"cell": {"a": 14.574, "b": 4.338, "c": 7.552, "beta": 113.6}, "sites": [["Cs", "4i", 0.3977, 0, 0.5846], ["U", "4i", 0.1473, 0, 0.9917], ["O", "2a", 0, 0, 0], ["O", "4i", 0.089, 0, 0.7241], ["O", "4i", 0.1997, 0, 0.2591], ["O", "4i", 0.3094, 0, 0.0044]], "relaxed_in": "r²SCAN", "starting_structure": "a calculated one from the Materials Project"}, "ground_state": {"method": "r²SCAN", "program": "dft", "energy_above_hull_meV_per_atom": 7, "magnetic_order": "none"}, "notes_on_the_results": {"notes": ["Without the coupling, neither edge is a threefold level that lies clear of the other bands, so no split-off energy is given.", "The remaining notes are on the crystal's structure and ground state.", "The crystal lies 7 meV per atom above another structure of this formula, one built by analogy with a form of Ba₂U₂O₇, in space group Imma."]}, "run_times": {"this_property": ["r²SCAN+SOC single point with band energies (11 atoms, 48 k-points, with a search for the band edges over many further k-points): 1.8 min on 16 vCPUs (AMD EPYC)."]}}